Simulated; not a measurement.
{"material": "GaSb/Hg₀.₁₈₇₅Cd₀.₈₁₂₅Se on Hg₀.₁₈₇₅Cd₀.₈₁₂₅Se(110)", "family": "junctions between semiconductors of different families", "design": {"substrate": "Hg0.1875Cd0.8125Se", "face": "110", "first": "GaSb", "second": "Hg0.1875Cd0.8125Se"}, "junction": "GaSb/Hg₀.₁₈₇₅Cd₀.₈₁₂₅Se on Hg₀.₁₈₇₅Cd₀.₈₁₂₅Se(110)", "substrate": "Hg0.1875Cd0.8125Se", "face": "110", "method": "VASP. Each layer is strained to the substrate's lattice and relaxed in r²SCAN+rVV10. Its band edges are HSE06's, plus the shift that spin–orbit coupling gives the valence edge in r²SCAN. A superlattice of the two, relaxed in r²SCAN, lines them up. An alloy's conduction edge is the centre of its lowest unfolded valley. Its valence edge comes from the centre of its cell's three top levels, split again by the standard three-band formula, with its parents' calculated splitting under this strain and the cell's own strength of spin–orbit coupling.", "check_against_measurements": {"summary": "Against 14 measured junctions between families, the barrier for holes missed by 0.38 eV on average and by up to 0.75. Ten have germanium or its tin alloy as one side, six of them from one laboratory, and all ten steps came out too large in size. Only two join a III–V to a II–VI, and both came out about 0.2 eV too small. The other two, with silicon and copper chloride, came out 0.6 eV too small, and silicon-rich layers were left out of these rules after that was seen. Ten were measured on (001), where the offset depends on the interface's make-up, and all were calculated on (110). Barriers for electrons missed by 0.34 on average, their changes were no better than predicting none, and the gaps weren't scored.", "properties": {"barrier for holes": {"bar": "missed, with values 0.38 eV off on average against a bar of 0.34, though its error in a change is 0.17 where predicting no change has 0.49", "least_change_taken_as_resolved": "0.65 eV"}}, "failed": {"barrier for electrons": "an error in a change of 0.34 eV, against a bar of 0.17 and 0.33 for predicting no change"}}, "limits": "The atoms are at rest and the interfaces abrupt. Each layer is taken as coherent and uniform, whether or not it could be grown so. This method's gaps are mostly too small, by up to about 0.3 eV in cubic III–V compounds, 0.5 in cubic II–VI ones and 0.9 in ZnO, so it can close a narrow gap that is really open. Real interfaces between families mix and dope each other, which is left out. Against the centre of the top levels in cells of 256 atoms, in r²SCAN without spin–orbit coupling, an alloy's valence edge was mostly within 0.04 eV, but up to 0.12 too low in alloys of very unlike anions, whose highest, partly localised level lay up to 0.18 above it. The small cell also mixes the valleys, so the conduction edge can lie 0.3 eV above the cell's lowest level, and is then uncertain by about 0.1.", "definition": "A barrier is the step in energy that a carrier meets in passing from the first layer into the second, as the mean of the superlattice's two interfaces. For electrons it is the second layer's conduction edge less the first's, and for holes the first layer's valence edge less the second's.", "barriers_eV": {"HSE06": {"electrons": -0.762, "holes": 1.14}, "HSE06 with spin–orbit coupling": {"electrons": -0.762, "holes": 1.248}}, "alignment_as_calculated": "of type III (a broken gap), with electrons in the second layer and holes in the first, whose edges overlap by 0.21 eV (within the method's error of touching)", "first_layer": {"material": "GaSb", "cell": "four atoms", "unstrained_a_by_Vegards_law_A": 6.109, "mean_strain_in_plane_percent": 0.25, "strain_along_growth_axis_percent": -0.11, "mean_tensile_stress_in_plane_GPa": 0.3, "mean_bond_lengths_A": {"Ga–Sb": 2.649}, "band_gap_eV": {"HSE06": 0.768, "HSE06 with spin–orbit coupling": 0.554}, "HSE06_valleys_above_conduction_edge_eV": {"Γ": [0.0], "L": [0.2, 0.2, 0.23, 0.23], "Δ": [0.58, 0.58, 0.6], "X": [0.63, 0.63, 0.65]}, "r2SCAN_splitting_of_top_two_valence_bands_eV": 0.017, "structure_before_relaxing": {"cell_A": [[4.33, 0.0, 0.0], [0.0, 6.124, 0.0], [0.0, 0.0, 4.313]], "symbols": ["Ga", "Sb", "Ga", "Sb"], "positions_A": [[0.0, 0.0, 1.078], [0.0, 1.531, 3.235], [2.165, 3.062, 3.235], [2.165, 4.593, 1.078]]}, "structure_after_relaxing": {"cell_A": [[4.33, 0.0, 0.0], [0.0, 6.124, 0.0], [0.0, 0.0, 4.315]], "symbols": ["Ga", "Sb", "Ga", "Sb"], "positions_A": [[-0.0, -0.001, 1.079], [0.0, 1.532, 3.236], [2.165, 3.061, 3.236], [2.165, 4.594, 1.079]]}}, "second_layer": {"material": "Hg0.1875Cd0.8125Se", "cell": "one special quasirandom structure of 32 atoms", "unstrained_a_by_Vegards_law_A": 6.124, "mean_strain_in_plane_percent": 0.0, "strain_along_growth_axis_percent": -0.01, "mean_tensile_stress_in_plane_GPa": -0.0, "mean_bond_lengths_A": {"Cd–Se": 2.648, "Hg–Se": 2.669}, "band_gap_eV": {"HSE06": 1.146, "HSE06 with spin–orbit coupling": 1.04}, "HSE06_valleys_above_conduction_edge_eV": {"Γ": [0.0], "L": [1.87, 1.87, 1.88, 1.88], "X": [2.76, 2.76, 2.76], "Δ": [2.84, 2.84, 2.83]}, "splitting_of_top_two_valence_bands_from_its_parents_under_this_strain_eV": 0.0, "small_cells_own_highest_level_above_the_valence_edge_eV": 0.007, "structure_before_relaxing": {"cell_A": [[8.661, 0.0, 0.0], [0.0, 12.248, 0.0], [0.0, 0.0, 8.661]], "symbols": ["Hg", "Se", "Cd", "Se", "Cd", "Se", "Cd", "Se", "Hg", "Se", "Cd", "Se", "Cd", "Se", "Cd", "Se", "Cd", "Se", "Cd", "Se", "Cd", "Se", "Cd", "Se", "Hg", "Se", "Cd", "Se", "Cd", "Se", "Cd", "Se"], "positions_A": [[0.0, 0.0, 1.083], [0.0, 1.531, 3.248], [2.165, 3.062, 3.248], [2.165, 4.593, 1.083], [0.0, 0.0, 5.413], [0.0, 1.531, 7.578], [2.165, 3.062, 7.578], [2.165, 4.593, 5.413], [0.0, 6.124, 1.083], [0.0, 7.655, 3.248], [2.165, 9.186, 3.248], [2.165, 10.717, 1.083], [0.0, 6.124, 5.413], [0.0, 7.655, 7.578], [2.165, 9.186, 7.578], [2.165, 10.717, 5.413], [4.33, 0.0, 1.083], [4.33, 1.531, 3.248], [6.495, 3.062, 3.248], [6.495, 4.593, 1.083], [4.33, 0.0, 5.413], [4.33, 1.531, 7.578], [6.495, 3.062, 7.578], [6.495, 4.593, 5.413], [4.33, 6.124, 1.083], [4.33, 7.655, 3.248], [6.495, 9.186, 3.248], [6.495, 10.717, 1.083], [4.33, 6.124, 5.413], [4.33, 7.655, 7.578], [6.495, 9.186, 7.578], [6.495, 10.717, 5.413]]}, "structure_after_relaxing": {"cell_A": [[8.661, 0.0, 0.0], [0.0, 12.248, 0.0], [0.0, 0.0, 8.659]], "symbols": ["Hg", "Se", "Cd", "Se", "Cd", "Se", "Cd", "Se", "Hg", "Se", "Cd", "Se", "Cd", "Se", "Cd", "Se", "Cd", "Se", "Cd", "Se", "Cd", "Se", "Cd", "Se", "Hg", "Se", "Cd", "Se", "Cd", "Se", "Cd", "Se"], "positions_A": [[-0.0, -0.001, 1.082], [0.0, 1.541, 3.263], [2.169, 3.059, 3.256], [2.165, 4.569, 1.082], [-0.0, -0.005, 5.412], [-0.0, 1.541, 7.561], [2.169, 3.059, 7.568], [2.166, 4.595, 5.412], [-0.0, 6.127, 1.082], [0.0, 7.668, 3.263], [2.165, 9.189, 3.252], [2.181, 10.706, 1.082], [0.0, 6.12, 5.412], [0.0, 7.668, 7.562], [2.165, 9.189, 7.573], [2.166, 10.722, 5.412], [4.33, 0.005, 1.082], [4.33, 1.529, 3.249], [6.491, 3.059, 3.256], [6.496, 4.569, 1.082], [4.33, 0.0, 5.412], [4.33, 1.529, 7.576], [6.491, 3.059, 7.568], [6.495, 4.595, 5.412], [4.33, 6.126, 1.082], [4.33, 7.666, 3.263], [6.495, 9.189, 3.252], [6.48, 10.706, 1.082], [4.33, 6.12, 5.412], [4.33, 7.666, 7.561], [6.495, 9.189, 7.573], [6.495, 10.722, 5.412]]}}, "superlattice_before_relaxing": {"cell_A": [[8.661, 0.0, 0.0], [0.0, 12.248, 0.0], [0.0, 0.0, 34.578]], "symbols": ["Ga", "Sb", "Ga", "Sb", "Ga", "Sb", "Ga", "Sb", "Ga", "Sb", "Ga", "Sb", "Ga", "Sb", "Ga", "Sb", "Ga", "Sb", "Ga", "Sb", "Ga", "Sb", "Ga", "Sb", "Ga", "Sb", "Ga", "Sb", "Ga", "Sb", "Ga", "Sb", "Ga", "Sb", "Ga", "Sb", "Ga", "Sb", "Ga", "Sb", "Ga", "Sb", "Ga", "Sb", "Ga", "Sb", "Ga", "Sb", "Ga", "Sb", "Ga", "Sb", "Ga", "Sb", "Ga", "Sb", "Ga", "Sb", "Ga", "Sb", "Ga", "Sb", "Ga", "Sb", "Hg", "Se", "Cd", "Se", "Cd", "Se", "Cd", "Se", "Hg", "Se", "Cd", "Se", "Cd", "Se", "Cd", "Se", "Cd", "Se", "Cd", "Se", "Cd", "Se", "Cd", "Se", "Hg", "Se", "Cd", "Se", "Cd", "Se", "Cd", "Se", "Hg", "Se", "Cd", "Se", "Cd", "Se", "Cd", "Se", "Hg", "Se", "Cd", "Se", "Cd", "Se", "Cd", "Se", "Cd", "Se", "Cd", "Se", "Cd", "Se", "Cd", "Se", "Hg", "Se", "Cd", "Se", "Cd", "Se", "Cd", "Se"], "positions_A": [[8.661, 12.247, 1.079], [8.661, 1.532, 3.236], [2.165, 3.061, 3.236], [2.165, 4.594, 1.079], [8.661, 12.247, 5.394], [8.661, 1.532, 7.551], [2.165, 3.061, 7.551], [2.165, 4.594, 5.394], [8.661, 12.247, 9.708], [8.661, 1.532, 11.866], [2.165, 3.061, 11.866], [2.165, 4.594, 9.708], [8.661, 12.247, 14.023], [8.661, 1.532, 16.181], [2.165, 3.061, 16.181], [2.165, 4.594, 14.023], [8.661, 6.123, 1.079], [8.661, 7.656, 3.236], [2.165, 9.185, 3.236], [2.165, 10.718, 1.079], [8.661, 6.123, 5.394], [8.661, 7.656, 7.551], [2.165, 9.185, 7.551], [2.165, 10.718, 5.394], [8.661, 6.123, 9.708], [8.661, 7.656, 11.866], [2.165, 9.185, 11.866], [2.165, 10.718, 9.708], [8.661, 6.123, 14.023], [8.661, 7.656, 16.181], [2.165, 9.185, 16.181], [2.165, 10.718, 14.023], [4.33, 12.247, 1.079], [4.33, 1.532, 3.236], [6.495, 3.061, 3.236], [6.495, 4.594, 1.079], [4.33, 12.247, 5.394], [4.33, 1.532, 7.551], [6.495, 3.061, 7.551], [6.495, 4.594, 5.394], [4.33, 12.247, 9.708], [4.33, 1.532, 11.866], [6.495, 3.061, 11.866], [6.495, 4.594, 9.708], [4.33, 12.247, 14.023], [4.33, 1.532, 16.181], [6.495, 3.061, 16.181], [6.495, 4.594, 14.023], [4.33, 6.123, 1.079], [4.33, 7.656, 3.236], [6.495, 9.185, 3.236], [6.495, 10.718, 1.079], [4.33, 6.123, 5.394], [4.33, 7.656, 7.551], [6.495, 9.185, 7.551], [6.495, 10.718, 5.394], [4.33, 6.123, 9.708], [4.33, 7.656, 11.866], [6.495, 9.185, 11.866], [6.495, 10.718, 9.708], [4.33, 6.123, 14.023], [4.33, 7.656, 16.181], [6.495, 9.185, 16.181], [6.495, 10.718, 14.023], [8.661, 12.247, 18.342], [8.661, 1.541, 20.523], [2.169, 3.059, 20.516], [2.165, 4.569, 18.342], [8.661, 12.243, 22.672], [8.661, 1.541, 24.821], [2.169, 3.059, 24.828], [2.166, 4.595, 22.672], [8.661, 6.127, 18.342], [8.661, 7.668, 20.522], [2.165, 9.189, 20.511], [2.181, 10.706, 18.342], [8.661, 6.12, 22.672], [8.661, 7.668, 24.821], [2.165, 9.189, 24.832], [2.166, 10.722, 22.672], [4.33, 0.005, 18.342], [4.33, 1.529, 20.508], [6.491, 3.059, 20.516], [6.496, 4.569, 18.342], [4.33, 0.0, 22.672], [4.33, 1.529, 24.835], [6.491, 3.059, 24.828], [6.495, 4.595, 22.672], [4.33, 6.126, 18.342], [4.33, 7.666, 20.522], [6.495, 9.189, 20.511], [6.48, 10.706, 18.342], [4.33, 6.12, 22.672], [4.33, 7.666, 24.821], [6.495, 9.189, 24.832], [6.495, 10.722, 22.672], [8.661, 12.247, 27.001], [8.661, 1.541, 29.182], [2.169, 3.059, 29.175], [2.165, 4.569, 27.001], [8.661, 12.243, 31.331], [8.661, 1.541, 33.48], [2.169, 3.059, 33.487], [2.166, 4.595, 31.331], [8.661, 6.127, 27.001], [8.661, 7.668, 29.182], [2.165, 9.189, 29.171], [2.181, 10.706, 27.001], [8.661, 6.12, 31.331], [8.661, 7.668, 33.481], [2.165, 9.189, 33.492], [2.166, 10.722, 31.331], [4.33, 0.005, 27.002], [4.33, 1.529, 29.168], [6.491, 3.059, 29.175], [6.496, 4.569, 27.001], [4.33, 0.0, 31.331], [4.33, 1.529, 33.495], [6.491, 3.059, 33.487], [6.495, 4.595, 31.331], [4.33, 6.126, 27.001], [4.33, 7.666, 29.182], [6.495, 9.189, 29.171], [6.48, 10.706, 27.001], [4.33, 6.12, 31.331], [4.33, 7.666, 33.48], [6.495, 9.189, 33.492], [6.495, 10.722, 31.331]]}, "superlattice_after_relaxing": {"cell_A": [[8.661, 0.0, 0.0], [0.0, 12.248, 0.0], [0.0, 0.0, 34.578]], "symbols": ["Ga", "Sb", "Ga", "Sb", "Ga", "Sb", "Ga", "Sb", "Ga", "Sb", "Ga", "Sb", "Ga", "Sb", "Ga", "Sb", "Ga", "Sb", "Ga", "Sb", "Ga", "Sb", "Ga", "Sb", "Ga", "Sb", "Ga", "Sb", "Ga", "Sb", "Ga", "Sb", "Ga", "Sb", "Ga", "Sb", "Ga", "Sb", "Ga", "Sb", "Ga", "Sb", "Ga", "Sb", "Ga", "Sb", "Ga", "Sb", "Ga", "Sb", "Ga", "Sb", "Ga", "Sb", "Ga", "Sb", "Ga", "Sb", "Ga", "Sb", "Ga", "Sb", "Ga", "Sb", "Hg", "Se", "Cd", "Se", "Cd", "Se", "Cd", "Se", "Hg", "Se", "Cd", "Se", "Cd", "Se", "Cd", "Se", "Cd", "Se", "Cd", "Se", "Cd", "Se", "Cd", "Se", "Hg", "Se", "Cd", "Se", "Cd", "Se", "Cd", "Se", "Hg", "Se", "Cd", "Se", "Cd", "Se", "Cd", "Se", "Hg", "Se", "Cd", "Se", "Cd", "Se", "Cd", "Se", "Cd", "Se", "Cd", "Se", "Cd", "Se", "Cd", "Se", "Hg", "Se", "Cd", "Se", "Cd", "Se", "Cd", "Se"], "positions_A": [[8.661, 12.369, 1.098], [8.661, 1.74, 3.203], [2.165, 3.271, 3.265], [2.165, 4.744, 1.092], [8.661, 12.447, 5.36], [8.661, 1.735, 7.524], [2.165, 3.263, 7.575], [2.165, 4.796, 5.42], [8.661, 12.45, 9.677], [8.661, 1.74, 11.829], [2.166, 3.266, 11.901], [2.165, 4.798, 9.733], [8.661, 12.451, 13.972], [8.661, 1.757, 16.089], [2.201, 3.214, 16.212], [2.169, 4.799, 14.071], [8.661, 6.245, 1.097], [8.661, 7.865, 3.202], [2.165, 9.395, 3.264], [2.165, 10.868, 1.09], [8.661, 6.323, 5.36], [8.661, 7.86, 7.525], [2.165, 9.388, 7.574], [2.165, 10.92, 5.419], [8.661, 6.325, 9.678], [8.661, 7.859, 11.833], [2.164, 9.389, 11.898], [2.165, 10.923, 9.732], [8.661, 6.32, 13.976], [8.661, 7.862, 16.104], [2.168, 9.359, 16.201], [2.171, 10.935, 14.058], [4.33, 12.368, 1.096], [4.33, 1.74, 3.203], [6.495, 3.271, 3.265], [6.496, 4.744, 1.092], [4.33, 12.447, 5.361], [4.33, 1.735, 7.528], [6.495, 3.263, 7.575], [6.496, 4.796, 5.42], [4.33, 12.451, 9.685], [4.33, 1.739, 11.84], [6.495, 3.266, 11.901], [6.496, 4.798, 9.733], [4.33, 12.477, 14.003], [4.33, 1.666, 16.2], [6.459, 3.214, 16.212], [6.491, 4.799, 14.071], [4.33, 6.245, 1.097], [4.33, 7.864, 3.203], [6.495, 9.395, 3.264], [6.496, 10.868, 1.09], [4.33, 6.323, 5.36], [4.33, 7.859, 7.524], [6.495, 9.388, 7.574], [6.495, 10.92, 5.419], [4.33, 6.324, 9.676], [4.33, 7.865, 11.826], [6.496, 9.389, 11.898], [6.496, 10.923, 9.732], [4.33, 6.327, 13.965], [4.33, 7.856, 16.104], [6.493, 9.359, 16.201], [6.489, 10.935, 14.058], [8.661, 12.282, 18.155], [8.661, 1.312, 20.551], [2.159, 2.832, 20.481], [2.165, 4.436, 18.333], [8.661, 12.02, 22.698], [8.661, 1.323, 24.844], [2.168, 2.847, 24.806], [2.168, 4.372, 22.646], [8.661, 6.117, 18.161], [8.661, 7.425, 20.547], [2.159, 8.939, 20.496], [2.15, 10.554, 18.34], [8.661, 5.893, 22.7], [8.661, 7.45, 24.844], [2.165, 8.977, 24.812], [2.167, 10.5, 22.647], [4.33, -0.125, 18.323], [4.33, 1.314, 20.552], [6.502, 2.832, 20.481], [6.495, 4.436, 18.333], [4.33, -0.221, 22.71], [4.33, 1.315, 24.865], [6.493, 2.847, 24.806], [6.493, 4.372, 22.646], [4.33, 6.12, 18.171], [4.33, 7.437, 20.546], [6.502, 8.939, 20.496], [6.511, 10.554, 18.34], [4.33, 5.9, 22.695], [4.33, 7.449, 24.844], [6.496, 8.977, 24.812], [6.494, 10.5, 22.647], [8.661, 12.044, 27.032], [8.661, 1.321, 29.228], [2.169, 2.841, 29.145], [2.165, 4.355, 26.986], [8.661, 12.016, 31.374], [8.661, 1.366, 33.535], [2.165, 2.96, 33.555], [2.166, 4.375, 31.306], [8.661, 5.922, 27.031], [8.661, 7.45, 29.224], [2.165, 8.973, 29.139], [2.181, 10.494, 26.986], [8.661, 5.892, 31.368], [8.661, 7.488, 33.532], [2.165, 9.082, 33.554], [2.166, 10.5, 31.308], [4.33, -0.204, 27.033], [4.33, 1.308, 29.21], [6.491, 2.841, 29.145], [6.495, 4.355, 26.986], [4.33, -0.23, 31.37], [4.33, 1.366, 33.533], [6.496, 2.96, 33.555], [6.495, 4.375, 31.306], [4.33, 5.922, 27.031], [4.33, 7.448, 29.225], [6.496, 8.973, 29.139], [6.48, 10.494, 26.986], [4.33, 5.892, 31.371], [4.33, 7.489, 33.534], [6.496, 9.082, 33.554], [6.495, 10.5, 31.308]]}, "run_times": ["r²SCAN+rVV10 relaxation of a strained layer in VASP, 2 runs (4 to 32 atoms): 127 to 1,342 s each on 16 vCPUs (AMD EPYC).", "r²SCAN and HSE06 levels of a strained layer in VASP, 2 runs (4 to 32 atoms): 248 to 2,528 s each on 16 vCPUs (AMD EPYC).", "r²SCAN levels of a strained layer, without and with spin–orbit coupling, in VASP, 2 runs (4 to 32 atoms): 83 to 1,011 s each on 16 vCPUs (AMD EPYC).", "r²SCAN relaxation of the superlattice in VASP (128 atoms): 5,011 s on 60 vCPUs (AMD EPYC)."]}